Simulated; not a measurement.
{"formula": "Zn2GeO4", "space_group": "P4_122", "property": "orbital make-up of the electronic states", "method": {"name": "r²SCAN, with Löwdin's projections of the states", "program": "our DFT code", "known_error": "In our tests on 61 crystals, our DFT code and VASP agreed within 0.05 eV on a centre and 1 point on a share nine times in ten, but another choice of orbitals often changes a share by 10 to 60% of itself, and typically moves a centre by 0.1 eV, or by 0.3 for an early metal's d and 0.7 for a metal's p."}, "notes": ["Our DFT code projects the states on free atoms' orbitals, made orthogonal by Löwdin's method, and our own script averages over energy, so counts and shares are approximate.", "A shell's centre is the mean energy of the middle 80% of its filled states, over all its element's atoms, and its marks are the means around their 10% and 90% points. Its count includes its share of the bonds, so a formally empty shell has one too.", "What a shell has below the lowest energy that is counted, as in the 2s bands of N, O and F, is left out, so its count can be short.", "In our tests against measurement (in arXiv:1505.05245 and arXiv:2007.11150), r²SCAN put the d states of Zn and Cd 1.6 to 3.2 eV too high.", "Energies are from the valence-band top, and states are counted down to −12 eV, or −17 for Zn 3d and Ge 4s. A shell may have gaps between its marks, so its centre is a mean and needn't be a level. Weight in a distant band can pull a mark far out, and the centre too.", "The shares of the highest filled and the lowest empty state are means over any states that are degenerate with them. Those within 0.3 eV can differ, since a flatter band nearby can outweigh that state.", "The remaining notes are on the crystal's structure and ground state.", "The gap of an oxide of Zn, Cd, In or tetravalent Sn in r²SCAN is often half the real one."], "caution": "Some of these results are doubtful; see the notes after them.", "values": {"filled_shells": {"Zn 3d": {"electrons_per_atom": 9.9, "centre_eV": -4.34, "lower_mark_eV": -5.6, "upper_mark_eV": -2.3}, "Ge 4s": {"electrons_per_atom": 0.6, "centre_eV": -7.94, "lower_mark_eV": -8.7, "upper_mark_eV": -5.0}, "Ge 4p": {"electrons_per_atom": 0.9, "centre_eV": -5.03, "lower_mark_eV": -6.5, "upper_mark_eV": -2.5}, "O 2p": {"electrons_per_atom": 5.2, "centre_eV": -3.16, "lower_mark_eV": -6.5, "upper_mark_eV": -0.6}}, "shares_within_0.3_eV_of_the_valence_band_top_percent": {"O 2p": 78, "Zn 3d": 20, "the rest": 2}, "shares_within_0.3_eV_of_the_conduction_band_bottom_percent": {"Ge 4s": 15, "O 2p": 6, "the rest": 78}, "shares_of_the_highest_filled_state_percent": {"O 2p": 80, "Zn 3d": 19, "the rest": 1}, "shares_of_the_lowest_empty_state_percent": {"Ge 4s": 15, "O 2p": 1, "the rest": 83}}, "structure": {"cell": {"a": 5.935, "c": 8.256}, "sites": [["Zn", "4a", 0, 0.2427, 0], ["Zn", "4c", 0.2513, 0.2513, 0.375], ["Ge", "4b", 0.5, 0.2476, 0], ["O", "8d", 0.0326, 0.271, 0.7466], ["O", "8d", 0.2707, 0.4816, 0.9805]], "relaxed_in": "r²SCAN", "starting_structure": "a calculated one from the Open Quantum Materials Database"}, "ground_state": {"method": "r²SCAN", "program": "our DFT code", "energy_above_hull_meV_per_atom": 0, "magnetic_order": "none"}, "notes_on_the_results": {"notes": ["The rest of the states lies in shells that aren't named, such as most elements' outer s, or in no orbital, as between the atoms. At the conduction-band bottom it is so large that the named shells are a poor description. Most metals' empty p shells aren't projected on, so their neighbours' counts and shares take in part of that weight."]}, "run_times": {"this_property": ["Our DFT code, r²SCAN single point with density of states (28 atoms, 75 k-points, 700-point k-mesh for the density of states): 57 s on 16 vCPUs (AMD EPYC)."]}}